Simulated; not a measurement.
{"formula": "Cs2TlVF6", "space_group": "R-3m", "property": "dielectric response", "method": {"name": "r²SCAN+U (U = 1 eV on V) finite displacements for the vibrations and the Born charges, by forces and Berry phases, and HSE06 perturbation theory for the electronic permittivity, at 0 K, in its magnetic order", "program": "dft", "known_error": "In our tests of this method on magnetic insulators in which HSE06 gave a value, most of them with a U, the electronic permittivity was typically 5% from the measured one (12 crystals, whose mean errors reached 10%), and the static one typically 7% (15, many measured at room temperature, whose mean errors reached 21%)."}, "notes": ["Perturbation theory here doesn't take r²SCAN with spin, so the electronic permittivity is HSE06's, on the same structure.", "The indices and the reflectance, at normal incidence, hold well below the gap and above the vibrations, and the polarisability is by Clausius and Mossotti's relation. A single permittivity is a mean over directions, and the single index and the reflectance follow from the mean electronic permittivity. The principal indices are listed lowest first, and the birefringence is their spread.", "Tensors have x along a and y in the plane of a and b, and a Born tensor is that of the atom at its site's listed position, with a row for each direction of the field.", "The listed frequencies are harmonic, at Γ and transverse, with each degenerate set given once. Stability away from Γ wasn't calculated.", "The values leave out spin–orbit coupling.", "The remaining notes are on the crystal's structure and ground state.", "In our tests on five chlorides and bromides, the gap in r²SCAN with a U was up to 1.5 eV too narrow. We have tested no fluoride, whose gap may be several eV too narrow.", "r²SCAN+U can choose the wrong magnetic order, or give one to a crystal that really has none.", "With a U, an order of the d orbitals can distort a crystal far more than it really does."], "caution": "Some of these results are doubtful; see the notes after them.", "structure": {"cell": {"a": 6.513, "c": 16.058}, "sites": [["Cs", "6c", 0, 0, 0.249], ["Tl", "3a", 0, 0, 0], ["V", "3b", 0, 0, 0.5], ["F", "18h", 0.141, 0.859, 0.5702]], "relaxed_in": "r²SCAN+U (U = 1 eV on V)", "starting_structure": "a measured one from the Crystallography Open Database"}, "values": {"static_permittivity": 11.1, "electronic_permittivity": 2.56, "ionic_permittivity": 8.57, "refractive_index": 1.6, "principal_refractive_indices": [1.599, 1.601, 1.601], "birefringence": 0.002, "reflectance_below_the_gap": 0.053, "electronic_polarisability_Å3_per_formula_unit": 16.1, "static_permittivity_tensor": [[10.8, 0, 0], [0, 10.8, 0], [0, 0, 11.7]], "electronic_permittivity_tensor": [[2.56, 0, 0], [0, 2.56, 0], [0, 0, 2.56]], "born_charges_e": [{"site": "Cs", "mean": 1.35, "tensor": [[1.35, 0, 0], [0, 1.35, 0], [0, 0, 1.33]]}, {"site": "Tl", "mean": 1.82, "tensor": [[1.81, 0, 0], [0, 1.81, 0], [0, 0, 1.84]]}, {"site": "V", "mean": 3.63, "tensor": [[3.6, 0, 0], [0, 3.6, 0], [0, 0, 3.69]]}, {"site": "F", "mean": -1.36, "tensor": [[-1.62, 0.47, -0.63], [0.47, -1.08, 0.37], [-0.64, 0.37, -1.37]]}], "infrared_active_frequencies_cm-1": [61, 61, 83, 86, 141, 251, 259, 451, 463], "permittivity_that_each_adds": [0.46, 0.63, 2.23, 4.23, 0.0, 0.01, 0.0, 0.35, 0.66], "other_optical_frequencies_cm-1": [27, 35, 57, 58, 176, 217, 217, 315, 523], "highest_polar_longitudinal_frequency_cm-1": 551}, "ground_state": {"method": "r²SCAN+U", "program": "dft", "energy_above_hull_meV_per_atom": 0, "magnetic_order": "ferromagnetic", "kind_of_order_is_decided_in_this_method": false}, "notes_on_the_results": {"notes": ["Of the 8.57 that the ions add to the mean permittivity, 4.23 comes from the vibration at 86 cm⁻¹ (kinetic energy 56% F, 26% Tl and 14% V) and 2.23 from that at 83 cm⁻¹ (55% F, 30% Tl and 13% V). The lowest vibration that adds 0.1 or more is at 61 cm⁻¹ (56% Cs and 37% Tl), and adds 0.46. The polar vibrations' mean frequency, weighted by what each adds and taken over inverse squares, is 85 cm⁻¹.", "The lowest optical vibration's kinetic energy is 100% F, and the highest one's 100% F.", "The lowest vibration at Γ, at 27 cm⁻¹, is too near zero to tell whether the crystal would distort.", "The structure's symmetry forbids piezoelectricity.", "For comparison, the crystal was relaxed again and calculated wholly in PBEsol, with a U of 2.4 eV on V. Its volume there is 1.5% smaller. Its gap on the k-mesh is then 1.85 eV. That gives a mean electronic permittivity of 2.84 and a static one of 13.9, with the lowest vibration at 28i cm⁻¹. That relaxation, and any run in PBEsol with phonons or Berry phases, count in this record's times, but not in its values.", "The remaining notes are on the crystal's structure and ground state.", "The crystal's structure is within 0.1 Å of space group Fm-3m.", "The crystal's relaxation began in space group Fm-3m with 10 atoms in the primitive cell, and didn't keep that symmetry.", "The magnetic order is undecided, since the lowest states are too close to rank with confidence."]}, "run_times": {"this_property": ["r²SCAN+U finite-difference Γ-point phonons with their ground state (10 atoms, 4×4×4 k-mesh, spin-polarised): 2.3 min on 16 vCPUs (AMD EPYC).", "r²SCAN+U single point with Berry-phase polarisation, 7 runs (10 atoms, 5×5×5 k-mesh, spin-polarised): 13 to 52 s each on 4 vCPUs (AMD EPYC), summing to 4.7 min.", "r²SCAN+U single point with Berry-phase polarisation, 2 runs (10 atoms, 5×5×5 k-mesh, spin-polarised): 25 to 26 s each on 16 vCPUs (AMD EPYC).", "HSE06 single point (10 atoms, 3×3×3 k-mesh, spin-polarised): 32 s on 16 vCPUs (AMD EPYC).", "HSE06 DFPT permittivity and Born charges with their ground state (10 atoms, 3×3×3 k-mesh, further k-points of its own for the field's response, spin-polarised): 2.2 min on 32 vCPUs (AMD EPYC).", "PBEsol+U single point, 4 runs (10 atoms, spin-polarised): from 6 s (3×3×3 k-mesh, light settings) to 9 s (4×4×4 k-mesh) on 4 vCPUs (AMD EPYC), summing to 29 s.", "PBEsol+U search for the lowest filling of the orbitals, 2 runs (10 atoms, 16 k-points, spin-polarised, light settings): 3 to 14 s each on 4 vCPUs (AMD EPYC).", "PBEsol+U relaxation (10 atoms, 4×4×4 k-mesh, spin-polarised, 7 steps): 22 s on 4 vCPUs (AMD EPYC).", "PBEsol+U relaxation (10 atoms, 6×6×6 k-mesh, spin-polarised, 2 steps): 8 s on 16 vCPUs (Intel Xeon).", "PBEsol+U single point with band energies, 2 runs (10 atoms, 6×6×6 k-mesh, spin-polarised): 13 s (bands at 26 k-points) and 17 s (bands at 50 k-points) on 4 vCPUs (AMD EPYC).", "PBEsol+U DFPT Γ-point phonons, permittivity and Born charges with their ground state (10 atoms, 108 k-points, further k-points of its own for the field's response, spin-polarised): 63 s on 16 vCPUs (AMD EPYC).", "Together these used 2.9 vCPU-hours."]}}